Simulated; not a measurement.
{"formula": "Sr2CaInN", "space_group": "P4/mmm", "property": "magnetic moments under pressure", "method": {"name": "r²SCAN+rVV10, from cells of slightly less and more volume with the shape and atoms relaxed, at 0 K", "program": "dft", "known_error": "In our tests of r²SCAN on three strongly magnetic metals, the net moment's fall with pressure was within 12% of the measured one in two of them, but three times too small in YFe₂, and in 29 crystals whose d ln m/d ln V was 1 or more, another meta-GGA found no magnetic order in half, and typically differed by a factor of two in the rest."}, "notes": ["The remaining notes are on the crystal's structure and ground state.", "r²SCAN+rVV10 can give a metal moments that are too large, or that the real one lacks, and can choose the wrong order."], "values": {"log_moment_slope_with_log_volume": 0.06, "hydrostatic_bulk_modulus_GPa": 45.4}, "structure": {"cell": {"a": 5.301, "c": 4.85}, "sites": [["Sr", "2e", 0, 0.5, 0.5], ["Ca", "1a", 0, 0, 0], ["In", "1c", 0.5, 0.5, 0], ["N", "1b", 0, 0, 0.5]], "relaxed_in": "r²SCAN+rVV10", "starting_structure": "a calculated one from the Alexandria database"}, "ground_state": {"method": "r²SCAN+rVV10", "program": "dft", "energy_above_hull_meV_per_atom": 61, "magnetic_order": "antiferromagnetic"}, "notes_on_the_results": {"notes": ["With 2% less and more volume (steps of 0.02 in ln V), and the shape and atoms relaxed, in the same magnetic order, the pressure changes by +0.95 and −0.87 GPa, which is a bulk modulus of 45.4 GPa. Each 1% of volume changes a by 0.36% and c by 0.27%.", "The integral of the spin density's size, which is 0.26 μB per atom, changes by −0.13% when squeezed and by +0.10% when stretched, so d ln m/d ln V is 0.06."]}, "run_times": {"this_property": ["r²SCAN+rVV10 relaxation in a fixed cell, 5 runs (10 atoms, 384 k-points, spin-polarised, 1 step): 10 to 16 s each on 16 vCPUs (AMD EPYC), summing to 60 s."]}}